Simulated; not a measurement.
{"formula": "NaMnPdO4", "space_group": "Imma", "property": "altermagnetism and spin splitting", "method": {"name": "r²SCAN+U (U = 1.7 eV on Mn)", "program": "dft", "known_error": "Its classing of a given order agreed with a second analysis for all 137 antiferromagnets in our tests, and r²SCAN overstated the largest splitting by 40% in the one metal that we set against photoemission (Yang et al., arXiv:2405.12575)."}, "notes": ["These values belong to the calculated collinear order, which may well not be the real one, and another order would have others.", "The remaining notes are on the crystal's structure and ground state.", "In our tests on oxides, the gap in r²SCAN with a U missed measured ones by 0.5 eV on average, and was about as often too wide as too narrow.", "r²SCAN+U can choose the wrong magnetic order, or give one to a crystal that really has none."], "caution": "Some of these results are doubtful; see the notes after them.", "structure": {"cell": {"a": 5.906, "b": 6.205, "c": 9.074}, "sites": [["Na", "4e", 0, 0.25, 0.6476], ["Mn", "4c", 0.25, 0.25, 0.25], ["Pd", "4a", 0, 0, 0], ["O", "8h", 0, 0.0447, 0.2216], ["O", "8i", 0.2173, 0.25, 0.0064]], "relaxed_in": "r²SCAN+U (U = 1.7 eV on Mn)", "starting_structure": "a calculated one from the Alexandria database"}, "values": {"is_altermagnet": true, "largest_spin_moment_within_a_sphere_μB": 3.41, "wave_type": "d", "mean_splitting_in_the_top_1_eV_of_filled_states_eV": 0.123, "mean_splitting_in_the_bottom_1_eV_of_empty_states_eV": 0.055, "largest_splitting_in_those_filled_states_eV": 0.488, "is_clearly_below_other_sorts_of_order": false, "best_other_order_less_best_altermagnet_meV_per_magnetic_atom": 0.0}, "ground_state": {"method": "r²SCAN+U", "program": "dft", "energy_above_hull_meV_per_atom": 73, "magnetic_order": "antiferromagnetic"}, "notes_on_the_results": {"notes": ["In the calculated order, spins are opposed in all of the Mn–Mn pairs at 2.95 Å. The real crystal's pattern can be another.", "It is an altermagnet, of d-wave type. No translation or inversion takes one spin's atoms to the other's, but a twofold rotation does. So the two spins' bands are split, with a sign that changes across two surfaces through Γ. Of the orders that were searched, the best that isn't an altermagnet lies within 1 meV per Mn of it, which is too close to rank. That compares the best order of each sort on the structure and k-points of the search's rougher runs, and so leaves out what each gains by relaxing. An order that alternates from cell to cell is no altermagnet. For each of the 4 distinct ways to double the cell, the one that is most like this order was also run, with no atom moved from this order's own relaxed structure. The lowest of those, which alternates across the (011) planes, lies within 1 meV per Mn of it, which is too close to rank. The energy that is given for the best other order counts the lowest of the doubled cells too.", "The splittings leave out spin–orbit coupling, and are between each band and the same band of the other spin at its k-point. A mean splitting is over a mesh of 1,009 k-points that is skewed to keep off the planes where symmetry allows no splitting. The largest splitting found in the top 1 eV of the filled states is 0.49 eV, between −0.49 and 0.00 eV from the valence top, at the zone-boundary point k = (0.5, 0, 0.5). Bands are paired in order of energy, which understates a splitting where they cross. Here k is in the reciprocal axes of the conventional cell."]}, "run_times": {"this_property": ["r²SCAN+U single point with band energies (14 atoms, 245 k-points, bands at 504 k-points, spin-polarised): 69 s on 16 vCPUs (Intel Xeon).", "r²SCAN+U single point, 5 runs (spin-polarised): from 15 s (14 atoms, 128 k-points) to 40 s (28 atoms, 64 k-points) on 16 vCPUs (Intel Xeon), summing to 2.3 min.", "Together these used 55 vCPU-minutes."]}}